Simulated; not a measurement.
{"formula": "ZrPt3", "space_group": "P6_3/mmc", "property": "Bader charges", "method": {"name": "r²SCAN, with Bader's analysis of the density", "program": "our DFT code", "known_error": "In our tests on over 100 crystals, our DFT code's and VASP's mean charges of an element differed by 0.01 e in the median, and by about 0.3 e at most, in perchlorates, where our DFT code's match a calculation with all the electrons."}, "notes": ["A Bader charge is not an oxidation state: in a salt it's usually smaller, and in an alloy it also counts how the atoms share the space.", "Our own script averages the atoms' charges, and gives any maximum of the density on a bond between two like atoms of a non-metal or metalloid to those atoms.", "Electrons between the atoms, as in an electride, count as an atom's unless the density has a maximum there.", "The values leave out spin–orbit coupling."], "values": {"mean_charges_e": {"Zr": 1.97, "Pt": -0.66}, "mean_basin_volumes_Å3": {"Zr": 11.5, "Pt": 17.9}}, "structure": {"cell": {"a": 5.688, "c": 9.296}, "sites": [["Zr", "2a", 0, 0, 0], ["Zr", "2c", "1/3", "2/3", 0.25], ["Pt", "6g", 0.5, 0, 0], ["Pt", "6h", 0.8298, 0.6596, 0.25]], "relaxed_in": "r²SCAN", "starting_structure": "a calculated one from the Materials Project"}, "ground_state": {"method": "r²SCAN", "program": "our DFT code", "energy_above_hull_meV_per_atom": 0, "magnetic_order": "none"}, "run_times": {"this_property": ["Our DFT code, r²SCAN single point with Bader charges (16 atoms, 486 k-points): 35 s on 4 vCPUs (AMD EPYC)."]}}